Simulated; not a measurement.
{"formula": "BaRhPdSn2", "space_group": "P4/nmm", "property": "Bader charges", "method": {"name": "r²SCAN, with Bader's analysis of the density", "program": "our DFT code", "known_error": "In our tests on over 100 crystals, our DFT code's and VASP's mean charges of an element differed by 0.01 e in the median, and by about 0.3 e at most, in perchlorates, where our DFT code's match a calculation with all the electrons."}, "notes": ["A Bader charge is not an oxidation state: in a salt it's usually smaller, and in an alloy it also counts how the atoms share the space.", "Our own script averages the atoms' charges, and gives any maximum of the density on a bond between two like atoms of a non-metal or metalloid to those atoms.", "Electrons between the atoms, as in an electride, count as an atom's unless the density has a maximum there.", "The values leave out spin–orbit coupling."], "values": {"mean_charges_e": {"Ba": 1.28, "Rh": -0.73, "Pd": -0.92, "Sn": 0.18}, "mean_basin_volumes_Å3": {"Ba": 25.7, "Rh": 22.7, "Pd": 24.3, "Sn": 23.4}}, "structure": {"origin_choice": 2, "cell": {"a": 4.597, "c": 11.303}, "sites": [["Ba", "2c", 0.25, 0.25, 0.2464], ["Rh", "2a", 0.75, 0.25, 0], ["Pd", "2c", 0.25, 0.25, 0.6327], ["Sn", "2b", 0.75, 0.25, 0.5], ["Sn", "2c", 0.25, 0.25, 0.8828]], "relaxed_in": "r²SCAN", "starting_structure": "a calculated one from the Open Quantum Materials Database"}, "ground_state": {"method": "r²SCAN", "program": "our DFT code", "energy_above_hull_meV_per_atom": 2, "magnetic_order": "none"}, "run_times": {"this_property": ["Our DFT code, r²SCAN single point with Bader charges (10 atoms, 384 k-points): 30 s on 4 vCPUs (AMD EPYC)."]}}